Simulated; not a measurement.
{"property": "segregation of a dopant, solute or vacancy to a planar fault", "host": "Rh", "host_structure": "fcc", "fault": "intrinsic stacking fault on (1 1 1)", "guest": "Ir on a site of Rh", "series": ["Guests on sites of Rh at the intrinsic stacking fault on (1 1 1) in fcc Rh"], "definition": "A segregation energy is that of the cell with the guest at a site, less that with it at the reference, 12.1 Å from the fault's middle. A negative one means that the fault binds the guest.", "method": "r²SCAN, with plane waves and PAW, in a fixed periodic cell of 132 sites, in which the faults lie 24 Å apart and the guest 9.3 Å from its images. The learned potential PET-MAD, which knows no charge, relaxed 15 starts, with the guest or its neighbours pushed off each site. r²SCAN relaxed every atom, from each ideal site, keeping each start's symmetry. The plane waves faded out smoothly about a cutoff of 570 eV, with Gaussian smearing of 0.2 eV, and energies are taken to zero width. It was relaxed on 4×4×1 k-points, and its energy is on 7×7×2. The DFT code's search for lower electronic states ran on each final structure, on the coarser mesh, and included magnetic ones. PBEsol and RPBE repeated the main sites as single points on r²SCAN's structures, at 360 and 360 eV. The structures were scaled by 0.995 for PBEsol and 1.014 for RPBE, which brings the pure host to that functional's own volume. There is no spin–orbit coupling, and no vibration or temperature. Neighbours are listed out to 3.28 Å, or to 1.22 times the nearest one's distance if that is more.", "known_errors": "No segregation energy has been checked directly. The changes that they imply in an intrinsic fault's energy missed their check against four measured alloys of Cu and Ag, with 5 to 10% of solute: all fell, as measured, but the median error was 75% (8 mJ/m²), and the three of Cu fell too far. Wider or longer cells, or denser k-meshes, moved the energies of ten substitutional solutes in nonmagnetic elemental metals by 0.005 eV (5%) on average, and at most by 0.02. Larger cells weren't tried in compounds. A search with three times the starts and no symmetry changed one of 13 cases drawn at random, none of them an interstitial, by over 0.01 eV. That was Ni in TiN, by 0.06, which can leave its site in several directions. A metal's expansion is an estimate, corrected by the finer mesh's stress and a guessed stiffness, and can differ by 0.05 Å from its relaxed structure's.", "segregation_energy_on_the_site_nearest_the_fault's_middle_eV": {"r2SCAN": 0.017, "PBEsol": 0.017, "RPBE": 0.016}, "agreement": "The methods agree on the sign. They span 0.001, or 6% of their mean size.", "lowest_site_near_the_fault": {"height_ang": -3.3, "segregation_energy_eV": {"r2SCAN": 0.0, "PBEsol": -0.001, "RPBE": -0.001}}, "sites": [{"height_ang": -1.11, "segregation_energy_eV": {"r2SCAN": 0.017, "PBEsol": 0.017, "RPBE": 0.016}, "r2SCAN": {"without_the_guest": {"stacking": "hexagonal", "neighbours_ang": "9 Rh at 2.687, 3 Rh at 2.702", "bader_charge_e": -0.01}, "neighbours_ang": "3 Rh at 2.679, 6 Rh at 2.685, 3 Rh at 2.692", "move_off_the_site_ang": 0.01, "bader_charge_e": -0.16, "segregation_on_the_coarser_mesh_eV": 0.014}}, {"height_ang": -3.3, "segregation_energy_eV": {"r2SCAN": 0.0, "PBEsol": -0.001, "RPBE": -0.001}, "r2SCAN": {"without_the_guest": {"stacking": "cubic", "neighbours_ang": "6 Rh at 2.684, 6 Rh at 2.688", "bader_charge_e": 0.01}, "neighbours_ang": "3 Rh at 2.678, 9 Rh at 2.684", "move_off_the_site_ang": 0.01, "bader_charge_e": -0.14, "segregation_on_the_coarser_mesh_eV": 0.004}}, {"height_ang": -5.49, "segregation_energy_eV": {"r2SCAN": 0.0, "PBEsol": 0.001, "RPBE": 0.001}, "r2SCAN": {"without_the_guest": {"stacking": "cubic", "neighbours_ang": "3 Rh at 2.683, 9 Rh at 2.688", "bader_charge_e": 0.0}, "neighbours_ang": "9 Rh at 2.683, 3 Rh at 2.686", "move_off_the_site_ang": 0.0, "bader_charge_e": -0.15, "segregation_on_the_coarser_mesh_eV": 0.005}}, {"height_ang": -9.88, "segregation_energy_eV": {"r2SCAN": 0.001}, "r2SCAN": {"without_the_guest": {"stacking": "cubic", "neighbours_ang": "12 Rh at 2.688", "bader_charge_e": 0.0}, "neighbours_ang": "12 Rh at 2.684", "move_off_the_site_ang": 0.0, "bader_charge_e": -0.15, "segregation_on_the_coarser_mesh_eV": 0.002}}, {"height_ang": 12.07, "role": "the reference", "stands_at_eV": 0.0, "r2SCAN": {"without_the_guest": {"stacking": "cubic", "neighbours_ang": "12 Rh at 2.688", "bader_charge_e": 0.0}, "neighbours_ang": "12 Rh at 2.684", "move_off_the_site_ang": 0.0, "bader_charge_e": -0.15}}], "change_in_the_fault's_energy_for_each_percent_of_those_sites_mJ_per_m2": {"about": "It's an estimate for dilute guests spread at random, with no segregation. One part sums the energies on the 6 atomic planes of Rh nearest the fault, and is uncertain by about 0.8, from the reference alone. The other is from the fault's own stress, as each per cent changes the lattice by +0.011%, taken as alike along all axes.", "r2SCAN": 0.7, "its_parts": {"from_the_sites": 0.9, "from_the_lattice": -0.2}}, "relaxation_volume_at_the_reference_from_the_cell's_pressure_r2SCAN_ang3": 0.4, "clean_fault_r2SCAN": {"energy_mJ_per_m2": 248, "expansion_along_the_normal_ang": 0.0, "volume_for_each_site_ang3": 13.73}, "perfect_crystal_r2SCAN": {"space_group": "Fm-3m (225)", "unstrained_cell_to_which_the_indices_refer": {"a_ang": 3.801, "b_ang": 3.801, "c_ang": 3.801, "alpha": 90.0, "beta": 90.0, "gamma": 90.0}, "bulk_modulus_at_fixed_shape_and_sites_GPa": 281}, "structures_r2SCAN": {"about": "The atoms are those nearest the guest, in Å from it, with z along the fault's normal.", "cell_ang": [[8.063, -4.655, 0.0], [0.0, 9.311, 0.0], [0.0, 0.0, 24.144]], "at_a_height_of_-1.11_ang": ["Ir 0.000 0.000 0.000", "Rh 1.340 0.774 -2.187", "Rh 0.000 -1.548 -2.187", "Rh -1.340 0.774 -2.187", "Rh 1.341 2.326 -0.004", "Rh 2.685 -0.001 -0.004", "Rh -1.343 -2.325 -0.004", "Rh 1.343 -2.325 -0.004", "Rh -2.685 -0.001 -0.004", "Rh -1.341 2.326 -0.004", "Rh 1.344 0.776 2.200", "Rh 0.000 -1.552 2.200", "Rh -1.344 0.776 2.200", "Rh -2.694 -1.556 -2.198", "Rh 2.694 -1.556 -2.198", "Rh 0.000 3.111 -2.198", "Rh -2.693 -1.555 2.211", "Rh 2.693 -1.555 2.211", "Rh 0.000 3.110 2.211", "Rh 0.000 0.000 4.401", "Rh -1.344 -0.776 -4.385", "Rh 0.000 1.552 -4.385", "Rh 1.344 -0.776 -4.385", "Rh 4.030 2.327 -0.004", "Rh 0.000 -4.654 -0.004", "Rh -4.030 2.327 -0.004", "Rh 1.344 -3.879 -2.194", "Rh -2.687 3.104 -2.194", "Rh 1.345 -3.880 2.206", "Rh -2.687 3.104 2.206"], "at_the_reference": ["Ir 0.000 0.000 0.000", "Rh 1.342 0.775 -2.190", "Rh -1.342 -0.775 2.190", "Rh 1.342 -0.775 2.190", "Rh 0.000 -1.550 -2.190", "Rh 0.000 1.550 2.190", "Rh -1.342 0.775 -2.190", "Rh 1.342 2.325 0.000", "Rh 2.684 0.000 0.000", "Rh -1.342 -2.325 0.000", "Rh 1.342 -2.325 0.000", "Rh -2.684 0.000 0.000", "Rh -1.342 2.325 0.000", "Rh 2.693 1.555 2.198", "Rh -2.693 -1.555 -2.198", "Rh 0.000 -3.110 2.198", "Rh 2.693 -1.555 -2.198", "Rh -2.693 1.555 2.198", "Rh 0.000 3.110 -2.198", "Rh 1.344 0.776 4.388", "Rh -1.344 -0.776 -4.388", "Rh 0.000 -1.552 4.388", "Rh 1.344 -0.776 -4.388", "Rh -1.344 0.776 4.388", "Rh 0.000 1.552 -4.388", "Rh 4.032 2.328 0.000", "Rh 0.000 4.655 0.000", "Rh 2.688 -3.104 2.194", "Rh 1.344 -3.879 -2.194", "Rh 4.032 -2.328 0.000"]}, "run_times": ["r²SCAN relaxation of the perfect crystal, in the DFT code (1 atoms): 13 s on 8 vCPUs (AMD EPYC).", "r²SCAN relaxation of a fault, with single points of it and of the perfect crystal, in the DFT code (11 atoms): 267 s on 16 vCPUs (AMD EPYC).", "a search of a guest's sites and forms on the learned potential PET-MAD (132 atoms): 60 s on 16 vCPUs (AMD EPYC).", "r²SCAN runs of the wide cell without a guest, in the DFT code, 2 runs (132 atoms): 106 to 260 s each on 16 vCPUs (AMD EPYC).", "r²SCAN relaxation and single point of a guest at one site, in the DFT code, 5 runs (132 atoms): 2,091 to 3,805 s each on 16 vCPUs (AMD EPYC).", "PBEsol search for the perfect crystal's volume, in the DFT code (1 atoms): 7 s on 8 vCPUs (AMD EPYC).", "PBEsol single points on r²SCAN's structures, in the DFT code, 4 runs (132 atoms): 454 to 907 s each on 16 vCPUs (AMD EPYC).", "RPBE search for the perfect crystal's volume, in the DFT code (1 atoms): 8 s on 8 vCPUs (AMD EPYC).", "RPBE single points on r²SCAN's structures, in the DFT code, 4 runs (132 atoms): 545 to 1,058 s each on 16 vCPUs (AMD EPYC)."]}